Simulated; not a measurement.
{"formula": "NaBaScSi2O7", "space_group": "P2_1/m", "property": "phonon spectrum", "method": {"name": "harmonic phonons by finite displacements in r²SCAN", "program": "Our DFT code for the forces and phonopy 4.13 for the interpolation, with our own scripts for the force constants and sums", "known_error": "In our tests of r²SCAN, 11 of 136 crystals with a measured structure had an imaginary mode, and in 7 crystals whose lowest mode was at 20i to 73i cm⁻¹, VASP's lay within 9 cm⁻¹ of it."}, "notes": ["The force constants are from frozen waves at 8 distinct wavevectors, on a superlattice that is at least 11 Å across.", "The LO–TO splitting is from Born charges and ε∞ found by perturbation theory in our DFT code with r²SCAN.", "The optical frequencies at Γ are without the shift of the longitudinal modes.", "The zone's boundary is listed only where a wave doubles the cell.", "The dispersion's lines are in the reciprocal axes of the conventional cell, and run from Γ up to the wave that doubles the primitive cell. A point with * is interpolated, which is least sure for the lowest branches, and can make a real mode imaginary. At ζ = 0 the longitudinal modes have their shift for that direction.", "A negative frequency is an imaginary one.", "Wavevectors q are in the reciprocal axes of the conventional cell.", "The remaining notes are on the crystal's structure and ground state.", "The gap in r²SCAN is typically 20 to 30% too narrow, by our tests."], "caution": "Some of these results are doubtful; see the notes after them.", "values": {"has_imaginary_modes": true, "most_imaginary_frequency_cm-1": -32, "most_imaginary_at": "q = (1/2, 0, 0)", "highest_frequency_cm-1": 1103, "optical_frequencies_at_gamma_cm-1": [40, 43, 56, 80, 86, 102, 103, 104, 113, 118, 125, 129, 138, 140, 141, 147, 159, 176, 177, 180, 186, 219, 234, 238, 255, 261, 262, 278, 289, 297, 303, 324, 330, 332, 337, 340, 353, 356, 364, 380, 395, 402, 417, 463, 471, 472, 485, 488, 503, 545, 557, 574, 590, 710, 733, 851, 865, 897, 897, 902, 922, 932, 946, 957, 967, 970, 983, 1006, 1048], "highest_longitudinal_frequency_at_gamma_cm-1": 1103, "frequencies_at_zone_boundary_cm-1": {"q = (1/2, 0, 0)": [-32, 32, 48, 61, 71, 83, 89, 93, 100, 103, 105, 109, 112, 134, 145, 146, 150, 150, 157, 161, 163, 182, 193, 208, 211, 215, 215, 239, 246, 270, 286, 287, 289, 303, 317, 317, 332, 340, 343, 352, 370, 381, 392, 398, 431, 444, 466, 471, 490, 491, 500, 518, 532, 541, 572, 594, 715, 728, 859, 884, 897, 897, 925, 928, 934, 946, 967, 968, 970, 985, 1040, 1059], "q = (1/2, 0, 1/2)": [-28, 37, 41, 57, 59, 82, 85, 90, 92, 101, 105, 109, 112, 129, 134, 146, 151, 152, 156, 174, 180, 184, 195, 196, 198, 204, 241, 245, 250, 259, 280, 288, 293, 300, 313, 320, 336, 340, 343, 352, 362, 393, 404, 406, 433, 442, 460, 475, 488, 489, 501, 513, 535, 539, 574, 584, 721, 728, 859, 897, 897, 900, 904, 921, 952, 954, 958, 967, 970, 982, 1007, 1092], "q = (0, 0, 1/2)": [26, 31, 56, 57, 66, 78, 92, 93, 97, 98, 105, 108, 124, 126, 127, 138, 144, 145, 156, 158, 165, 183, 186, 200, 214, 224, 243, 246, 258, 269, 289, 295, 302, 305, 320, 326, 329, 348, 349, 354, 373, 377, 385, 392, 408, 416, 472, 475, 478, 480, 494, 517, 551, 551, 576, 581, 726, 728, 852, 869, 897, 897, 919, 924, 939, 949, 964, 967, 970, 982, 1035, 1093], "q = (0, 1/2, 0)": [72, 72, 80, 80, 89, 89, 100, 100, 118, 118, 132, 132, 142, 142, 147, 147, 164, 164, 182, 182, 199, 199, 207, 207, 226, 226, 247, 247, 258, 258, 286, 286, 294, 294, 307, 307, 327, 327, 348, 348, 372, 372, 393, 393, 406, 406, 465, 465, 488, 488, 507, 507, 562, 562, 577, 577, 723, 723, 854, 854, 907, 907, 924, 924, 932, 932, 959, 959, 987, 987, 1075, 1075], "q = (1/2, 1/2, 1/2)": [73, 73, 80, 80, 87, 87, 98, 98, 105, 105, 120, 120, 130, 130, 154, 154, 168, 168, 190, 190, 205, 205, 206, 206, 225, 225, 235, 235, 252, 252, 286, 286, 299, 299, 310, 310, 322, 322, 344, 344, 360, 360, 402, 402, 424, 424, 466, 466, 482, 482, 505, 505, 562, 562, 580, 580, 719, 719, 852, 852, 905, 905, 931, 931, 939, 939, 959, 959, 984, 984, 1065, 1065], "q = (1/2, 1/2, 0)": [74, 74, 82, 82, 88, 88, 91, 91, 102, 102, 115, 115, 131, 131, 146, 146, 158, 158, 188, 188, 204, 204, 225, 225, 233, 233, 244, 244, 258, 258, 283, 283, 298, 298, 304, 304, 310, 310, 325, 325, 372, 372, 402, 402, 431, 431, 457, 457, 490, 490, 497, 497, 567, 567, 581, 581, 718, 718, 851, 851, 904, 904, 926, 926, 946, 946, 962, 962, 984, 984, 1060, 1060], "q = (0, 1/2, 1/2)": [75, 75, 77, 77, 82, 82, 93, 93, 116, 116, 121, 121, 147, 147, 156, 156, 170, 170, 176, 176, 196, 196, 208, 208, 232, 232, 248, 248, 261, 261, 288, 288, 297, 297, 301, 301, 326, 326, 342, 342, 379, 379, 399, 399, 406, 406, 468, 468, 487, 487, 508, 508, 558, 558, 574, 574, 725, 725, 856, 856, 901, 901, 923, 923, 939, 939, 956, 956, 982, 982, 1080, 1080]}, "dispersion_cm-1": {"(ζ, 0, 0)": {"ζ = 0": [0, 0, 0, 40, 43, 56, 80, 86, 103, 104, 111, 115, 118, 125, 129, 138, 140, 141, 148, 159, 176, 177, 180, 210, 219, 236, 238, 255, 261, 262, 279, 289, 297, 303, 324, 330, 332, 340, 353, 356, 364, 376, 393, 395, 416, 417, 471, 472, 485, 488, 500, 503, 545, 557, 577, 590, 713, 733, 851, 879, 897, 897, 922, 924, 946, 955, 957, 967, 970, 1006, 1015, 1069], "ζ = 1/4*": [10, 36, 47, 48, 55, 70, 80, 82, 100, 103, 107, 115, 119, 123, 136, 141, 143, 154, 154, 160, 161, 179, 191, 202, 213, 225, 232, 248, 251, 275, 288, 289, 294, 296, 310, 323, 335, 342, 352, 353, 368, 368, 397, 402, 420, 431, 470, 475, 480, 491, 495, 515, 540, 550, 574, 592, 714, 731, 855, 881, 897, 897, 922, 929, 937, 949, 964, 967, 970, 993, 1030, 1065], "ζ = 1/2": [-32, 32, 48, 61, 71, 83, 89, 93, 100, 103, 105, 109, 112, 134, 145, 146, 150, 150, 157, 161, 163, 182, 193, 208, 211, 215, 215, 239, 246, 270, 286, 287, 289, 303, 317, 317, 332, 340, 343, 352, 370, 381, 392, 398, 431, 444, 466, 471, 490, 491, 500, 518, 532, 541, 572, 594, 715, 728, 859, 884, 897, 897, 925, 928, 934, 946, 967, 968, 970, 985, 1040, 1059]}, "(0, ζ, 0)": {"ζ = 0": [0, 0, 0, 43, 55, 56, 80, 93, 102, 103, 104, 113, 118, 125, 138, 140, 140, 147, 156, 159, 177, 177, 180, 186, 219, 234, 238, 255, 261, 262, 278, 289, 297, 322, 324, 330, 337, 340, 353, 356, 361, 380, 395, 402, 417, 431, 463, 471, 472, 485, 488, 503, 547, 557, 574, 590, 710, 733, 851, 865, 897, 902, 920, 922, 933, 946, 957, 970, 983, 1006, 1048, 1068], "ζ = 1/4*": [45, 58, 65, 71, 80, 91, 95, 100, 106, 109, 123, 125, 130, 135, 140, 141, 145, 161, 167, 179, 182, 189, 194, 201, 208, 221, 233, 250, 260, 264, 277, 294, 299, 308, 312, 327, 327, 341, 345, 365, 369, 370, 398, 402, 403, 413, 462, 470, 484, 486, 496, 508, 553, 559, 576, 586, 713, 730, 851, 859, 904, 909, 912, 930, 931, 938, 956, 967, 984, 997, 1058, 1075], "ζ = 1/2": [72, 72, 80, 80, 89, 89, 100, 100, 118, 118, 132, 132, 142, 142, 147, 147, 164, 164, 182, 182, 199, 199, 207, 207, 226, 226, 247, 247, 258, 258, 286, 286, 294, 294, 307, 307, 327, 327, 348, 348, 372, 372, 393, 393, 406, 406, 465, 465, 488, 488, 507, 507, 562, 562, 577, 577, 723, 723, 854, 854, 907, 907, 924, 924, 932, 932, 959, 959, 987, 987, 1075, 1075]}, "(0, 0, ζ)": {"ζ = 0": [0, 0, 0, 40, 43, 56, 80, 86, 102, 103, 104, 118, 125, 129, 133, 138, 140, 141, 148, 159, 176, 177, 180, 204, 219, 234, 238, 255, 262, 262, 287, 289, 297, 303, 324, 332, 337, 340, 353, 356, 364, 379, 395, 397, 412, 417, 471, 472, 482, 485, 491, 503, 545, 557, 575, 590, 718, 733, 851, 866, 897, 897, 922, 927, 942, 946, 957, 967, 970, 1006, 1019, 1093], "ζ = 1/4*": [21, 35, 37, 49, 61, 62, 80, 89, 98, 100, 106, 116, 121, 128, 132, 138, 143, 146, 147, 158, 173, 181, 182, 206, 218, 231, 236, 251, 252, 269, 288, 292, 304, 307, 320, 328, 331, 345, 350, 354, 369, 378, 393, 394, 409, 417, 471, 472, 482, 483, 490, 511, 547, 555, 575, 587, 721, 731, 852, 867, 897, 897, 921, 926, 940, 948, 960, 967, 970, 993, 1029, 1093], "ζ = 1/2": [26, 31, 56, 57, 66, 78, 92, 93, 97, 98, 105, 108, 124, 126, 127, 138, 144, 145, 156, 158, 165, 183, 186, 200, 214, 224, 243, 246, 258, 269, 289, 295, 302, 305, 320, 326, 329, 348, 349, 354, 373, 377, 385, 392, 408, 416, 472, 475, 478, 480, 494, 517, 551, 551, 576, 581, 726, 728, 852, 869, 897, 897, 919, 924, 939, 949, 964, 967, 970, 982, 1035, 1093]}}, "density_of_states": {"bin_width_cm-1": 100, "percent_of_modes": [11, 20, 14, 14, 10, 8, 0, 3, 4, 13, 3, 0], "percent_imaginary": 0.1}, "mean_frequency_cm-1": null, "zero_point_energy_meV_per_atom": null, "vibrational_entropy_J_per_K_mol_atoms": null, "isochoric_heat_capacity_J_per_K_mol_atoms": null}, "structure": {"cell": {"a": 6.84, "b": 5.637, "c": 8.822, "beta": 109.45}, "sites": [["Na", "2e", 0.2285, 0.25, 0.0042], ["Ba", "2e", 0.206, 0.25, 0.5343], ["Sc", "2e", 0.8001, 0.25, 0.7335], ["Si", "2e", 0.5522, 0.25, 0.3193], ["Si", "2e", 0.8584, 0.25, 0.1562], ["O", "2e", 0.6129, 0.25, 0.1515], ["O", "2e", 0.763, 0.25, 0.4752], ["O", "2e", 0.8645, 0.25, 0.9757], ["O", "4f", 0.036, 0.5092, 0.7489], ["O", "4f", 0.4183, 0.0139, 0.3146]], "relaxed_in": "r²SCAN", "starting_structure": "a measured one from the Crystallography Open Database"}, "ground_state": {"method": "r²SCAN", "program": "our DFT code", "energy_above_hull_meV_per_atom": 0, "magnetic_order": "none"}, "notes_on_the_results": {"notes": ["There are imaginary modes at 2 of the 8 wavevectors that were calculated. The lowest calculated mode is 32i cm⁻¹ at q = (1/2, 0, 0). It has 74% of its kinetic energy on O and 13% on Na. O moves furthest. So the crystal would distort at 0 K, unless zero-point motion prevents it. Heat can make such a structure stable, which harmonic phonons can't show.", "The sums over the modes don't count as values, since they need every mode to be real. With every imaginary mode taken as a real one of the same size, the sums over the zone give a mean frequency of 415 cm⁻¹, a zero-point energy of 77.2 meV per atom, and at 298 K an entropy of 20.0 and a heat capacity of 17.8 J/(K·mol of atoms). The lowest gap in the spectrum runs from 444 to 456 cm⁻¹."]}, "run_times": {"this_property": ["Our DFT code, r²SCAN single point (24 atoms, 48 k-points): 30 s on 4 vCPUs (AMD EPYC).", "Our DFT code, r²SCAN single point, 182 runs: from 11 s (24 atoms, 48 k-points) to 40 s (48 atoms, 24 k-points) on 16 vCPUs, summing to 67 min.", "Our DFT code, r²SCAN DFPT permittivity and Born charges with their ground state (24 atoms, 36 k-points, further k-points of its own for the field's response): 24 s on 16 vCPUs (AMD EPYC).", "phonopy, phonon spectrum and thermal properties from given force constants (24 atoms): 8 s on 4 vCPUs (AMD EPYC).", "phonopy, phonon density of states from given force constants (24 atoms): 3 s on 4 vCPUs (AMD EPYC).", "phonopy, phonon dispersion from given force constants (24 atoms): 2 s on 4 vCPUs (AMD EPYC).", "Together these used 18 vCPU-hours."]}}